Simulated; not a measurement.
{"material": "amorphous Al₀.₇Ga₀.₃O₁.₅ on Si", "family": "amorphous insulators on silicon, germanium and other cubic channels", "design": {"channel": "Si", "host": "Al", "guest": "Ga", "share": 0.3, "nitrogen": 0}, "what": "one periodic stack of amorphous Al₀.₇Ga₀.₃O₁.₅ and Si(001), with two interfaces", "formula": "Al38Ga16O97Si88", "method": "A stack is periodic, with two abrupt interfaces on Si(001), and has no native oxide, interlayer, hydrogen or fixed charge. The insulator has just enough extra anions to take the electrons of the faces' cut bonds. The insulator was melted and quenched between the faces by the learned potential PET-MAD, with every mass set to 25 u, under restraints that keep the channel whole, its back bonds free of anions, the anions apart and the film unpolarised. Then r²SCAN relaxed it for up to about eight steps at one k-point, with the channel's inner planes held, and lined up the two sides by the potentials at their atoms. The insulator's edges are medians over 6 cells of the glass alone, which PET-MAD quenched and r²SCAN relaxed. They are from PBE0 with 1/ε∞ of exact exchange, in one snapshot of PET-MAD's zero-point and 300 K vibrations. The channel's edges are HSE06's at r²SCAN's lattice, with the valence edge raised as spin–orbit coupling raises r²SCAN's. The code is our DFT code, but for the channel's lattice and spin–orbit shift and the glass's ε∞, which are VASP's.", "check_against_measurements": {"summary": "This method failed its check, against internal photoemission from one group on 12 channels and photoemission from seven groups on silicon. Between channels, a change in the insulator's conduction edge over the channel's valence edge was 0.68 eV off (root mean square), where 0.5 was allowed and predicting no change gives 0.70. A change of insulator was 0.69 eV off for electrons, against 0.64, and 0.87 for holes, against 0.92. Without silica, both were about twice as far off as predicting no change. Against internal photoemission, the conduction edges of insulators other than silica lay 0.5 eV too low on silicon, on average, and 0.5 eV too high on germanium. Barriers for holes were 0.7 eV too high on average, and Al₂O₃'s and HfO₂'s on silicon 0.9 to 2.3 eV too high. Nine of the alloy channels weren't compared, SiGe among them. The channel's gap, which the barrier for electrons subtracts, is unchecked, as are the density, the permittivity and the bonds.", "properties": {}}, "caveats": ["The potential feels no long-range field, and it sets where the ions near the interface end up, and so the interface's dipole. Melting eight pairs again in r²SCAN moved their mean barriers by up to 0.7 eV, and the standard errors leave that out.", "A stack has a gap if r²SCAN gives it over 0.3 eV at its one k-point. The others are averaged in, and the mean is unsound if they are the majority.", "By our own rule, a cell is partly crystallised if its cations' strongest Bragg peak is over half a perfect crystal's. Glassy ones have 0.15 to 0.4 of it, and some lie between.", "The hybrid's gaps of these glasses can miss those of real films by about 2 eV either way. Silica's is 9.9 eV against a measured 8.9 (Afanas'ev and Stesmans, 2000)."], "why_null": "On silicon, melts by this potential put the conduction edges of Al₂O₃, AlN and ZrO₂ 0.9 to 1.7 eV below those from internal photoemission, so such melts' barriers are left null where the cations are mostly Al or mostly Zr.", "against_photoemission": "This very pair wasn't compared. In the check's Al₂O₃ on Si, the insulator's conduction edge over the channel's valence edge is 1.37 eV below the median of 4 series of measurements (whose values span 0.6 eV), and the barrier for holes is 1.87 eV above the median of 6 series of measurements (whose values span 1.0 eV). This design may miss by another amount.", "this_stack": {"electron_barrier_ev": null, "hole_barrier_ev": null, "r2scan_gap_at_one_k_point_ev": 0.074}, "mean_of_all_stacks": {"electron_barrier_ev": null, "hole_barrier_ev": null, "percent_with_a_gap": 20.0}, "partly_crystallised": false, "strongest_bragg_peak_of_the_cations": 0.164, "mean_atom_of_the_channel_faces": {"bonds_to_insulator_anions": 2.0, "bonds_to_insulator_cations": 0.0, "bonds_along_the_face": 0.0, "share_with_under_four_bonds": 0.0}, "largest_force_left_ev_angstrom": 0.113, "quench_ps": 13.8, "structure_from_learned_potential": {"lattice_angstrom": [[10.88, 0.0, 0.0], [0.0, 10.88, 0.0], [0.0, 0.0, 31.516]], "sites_fractional": [["Si", 0.9784, 0.9888, 0.4347], ["Si", 0.2826, 0.2706, 0.4301], ["Si", 0.9843, 0.4709, 0.4319], ["Si", 0.2786, 0.7715, 0.4327], ["Si", 0.5031, 0.9586, 0.4305], ["Si", 0.7731, 0.2677, 0.435], ["Si", 0.4816, 0.49, 0.4283], ["Si", 0.7844, 0.7647, 0.4403], ["Si", 0.1293, 0.3691, 0.3883], ["Si", 0.3896, 0.1177, 0.3917], ["Si", 0.128, 0.8801, 0.3927], ["Si", 0.3706, 0.6262, 0.3861], ["Si", 0.6318, 0.3778, 0.3906], ["Si", 0.8733, 0.125, 0.3894], ["Si", 0.6388, 0.8549, 0.388], ["Si", 0.881, 0.6229, 0.3921], ["Si", 0.0003, 0.2472, 0.3456], ["Si", 0.2524, 0.0027, 0.3474], ["Si", 0.004, 0.7514, 0.3479], ["Si", 0.2463, 0.4997, 0.3445], ["Si", 0.5053, 0.2504, 0.3469], ["Si", 0.7493, 0.9981, 0.346], ["Si", 0.5015, 0.7464, 0.3443], ["Si", 0.7527, 0.5043, 0.3466], ["Si", 0.125, 0.125, 0.3021], ["Si", 0.375, 0.375, 0.3021], ["Si", 0.125, 0.625, 0.3021], ["Si", 0.375, 0.875, 0.3021], ["Si", 0.625, 0.125, 0.3021], ["Si", 0.875, 0.375, 0.3021], ["Si", 0.625, 0.625, 0.3021], ["Si", 0.875, 0.875, 0.3021], ["Si", 0.0, 0.0, 0.2589], ["Si", 0.25, 0.25, 0.2589], ["Si", 0.0, 0.5, 0.2589], ["Si", 0.25, 0.75, 0.2589], ["Si", 0.5, 0.0, 0.2589], ["Si", 0.75, 0.25, 0.2589], ["Si", 0.5, 0.5, 0.2589], ["Si", 0.75, 0.75, 0.2589], ["Si", 0.125, 0.375, 0.2158], ["Si", 0.375, 0.125, 0.2158], ["Si", 0.125, 0.875, 0.2158], ["Si", 0.375, 0.625, 0.2158], ["Si", 0.625, 0.375, 0.2158], ["Si", 0.875, 0.125, 0.2158], ["Si", 0.625, 0.875, 0.2158], ["Si", 0.875, 0.625, 0.2158], ["Si", 0.0, 0.25, 0.1726], ["Si", 0.25, 0.0, 0.1726], ["Si", 0.0, 0.75, 0.1726], ["Si", 0.25, 0.5, 0.1726], ["Si", 0.5, 0.25, 0.1726], ["Si", 0.75, 0.0, 0.1726], ["Si", 0.5, 0.75, 0.1726], ["Si", 0.75, 0.5, 0.1726], ["Si", 0.125, 0.125, 0.1294], ["Si", 0.375, 0.375, 0.1294], ["Si", 0.125, 0.625, 0.1294], ["Si", 0.375, 0.875, 0.1294], ["Si", 0.625, 0.125, 0.1294], ["Si", 0.875, 0.375, 0.1294], ["Si", 0.625, 0.625, 0.1294], ["Si", 0.875, 0.875, 0.1294], ["Si", 0.0007, 0.9998, 0.0833], ["Si", 0.2504, 0.2475, 0.085], ["Si", 0.9924, 0.5067, 0.0888], ["Si", 0.2508, 0.7534, 0.0859], ["Si", 0.4939, 0.0068, 0.0847], ["Si", 0.7489, 0.2535, 0.0854], ["Si", 0.5036, 0.5008, 0.085], ["Si", 0.7509, 0.7523, 0.0845], ["Si", 0.1165, 0.3799, 0.0497], ["Si", 0.3678, 0.127, 0.0358], ["Si", 0.1281, 0.8726, 0.039], ["Si", 0.3865, 0.636, 0.0437], ["Si", 0.6334, 0.385, 0.0392], ["Si", 0.8755, 0.1322, 0.0416], ["Si", 0.6281, 0.8866, 0.0438], ["Si", 0.8807, 0.6288, 0.0408], ["Si", 0.9864, 0.2784, 0.0013], ["Si", 0.2704, 0.9643, 0.991], ["Si", 0.0329, 0.7194, 0.9955], ["Si", 0.2345, 0.5177, 0.012], ["Si", 0.522, 0.2416, 0.9983], ["Si", 0.7283, 0.0311, 0.9988], ["Si", 0.4988, 0.7777, 0.9982], ["Si", 0.785, 0.4902, 0.9935], ["Al", 0.5791, 0.7343, 0.7174], ["Al", 0.6973, 0.3811, 0.8242], ["O", 0.7517, 0.1252, 0.6563], ["Al", 0.3011, 0.2225, 0.858], ["O", 0.0075, 0.4304, 0.785], ["O", 0.089, 0.3651, 0.5405], ["Ga", 0.3967, 0.6315, 0.6123], ["O", 0.5982, 0.4277, 0.7076], ["Al", 0.7662, 0.6615, 0.5396], ["Al", 0.0896, 0.5585, 0.6428], ["Al", 0.124, 0.7537, 0.7558], ["O", 0.3486, 0.9177, 0.8652], ["O", 0.2973, 0.9555, 0.6711], ["O", 0.9631, 0.6338, 0.8575], ["O", 0.1839, 0.113, 0.8728], ["O", 0.8749, 0.5473, 0.5493], ["O", 0.7804, 0.781, 0.5812], ["O", 0.2296, 0.2386, 0.4769], ["Al", 0.7563, 0.9813, 0.9004], ["Ga", 0.8362, 0.7529, 0.7472], ["Ga", 0.5823, 0.9877, 0.7674], ["O", 0.1449, 0.8734, 0.6214], ["Ga", 0.0642, 0.765, 0.5817], ["Al", 0.6861, 0.6849, 0.9226], ["O", 0.1198, 0.6288, 0.5523], ["O", 0.7235, 0.2118, 0.4797], ["Ga", 0.6442, 0.4452, 0.5841], ["Al", 0.363, 0.4067, 0.9322], ["O", 0.636, 0.6808, 0.6662], ["Ga", 0.7371, 0.7993, 0.6405], ["Al", 0.502, 0.5467, 0.8607], ["Al", 0.2142, 0.0319, 0.6214], ["O", 0.176, 0.3479, 0.7233], ["Al", 0.8535, 0.9239, 0.5722], ["Al", 0.4522, 0.9415, 0.6363], ["O", 0.8751, 0.0232, 0.861], ["O", 0.0113, 0.5046, 0.6904], ["O", 0.8799, 0.3692, 0.4469], ["Al", 0.633, 0.0392, 0.6828], ["O", 0.4026, 0.2384, 0.7257], ["O", 0.8075, 0.2668, 0.8168], ["Ga", 0.3875, 0.8636, 0.8099], ["Al", 0.2443, 0.3359, 0.5197], ["O", 0.8842, 0.3788, 0.983], ["Ga", 0.8737, 0.3933, 0.6775], ["Al", 0.3513, 0.6327, 0.7696], ["Al", 0.2676, 0.2493, 0.7575], ["O", 0.4533, 0.0311, 0.8023], ["O", 0.9722, 0.25, 0.6779], ["O", 0.2388, 0.6277, 0.6413], ["O", 0.4524, 0.1677, 0.8755], ["O", 0.043, 0.5261, 0.475], ["O", 0.9843, 0.1585, 0.7669], ["O", 0.7196, 0.162, 0.8972], ["Al", 0.0152, 0.5123, 0.5284], ["O", 0.2228, 0.1721, 0.6554], ["O", 0.7781, 0.9765, 0.9547], ["O", 0.6024, 0.399, 0.8675], ["Al", 0.0682, 0.0467, 0.7413], ["O", 0.4306, 0.5805, 0.8131], ["O", 0.6197, 0.9447, 0.8701], ["O", 0.9895, 0.7518, 0.9481], ["O", 0.7544, 0.4548, 0.6394], ["O", 0.6281, 0.5936, 0.5549], ["O", 0.6211, 0.6598, 0.8702], ["Ga", 0.6767, 0.7964, 0.8395], ["Al", 0.9992, 0.8511, 0.6651], ["O", 0.2233, 0.0995, 0.7388], ["Ga", 0.1009, 0.0111, 0.5241], ["O", 0.3105, 0.4799, 0.5149], ["O", 0.066, 0.2112, 0.9648], ["O", 0.8106, 0.8382, 0.8008], ["O", 0.2334, 0.7188, 0.4776], ["O", 0.7955, 0.8016, 0.8946], ["Al", 0.9618, 0.7506, 0.8943], ["O", 0.6294, 0.2676, 0.5927], ["O", 0.1398, 0.6145, 0.989], ["O", 0.0118, 0.0581, 0.4791], ["O", 0.7577, 0.7213, 0.4886], ["O", 0.2988, 0.4224, 0.9805], ["O", 0.0518, 0.9083, 0.7737], ["Al", 0.7469, 0.1612, 0.5993], ["O", 0.6214, 0.1335, 0.9856], ["O", 0.3898, 0.3739, 0.4392], ["O", 0.899, 0.9483, 0.6259], ["O", 0.8532, 0.8055, 0.6909], ["O", 0.3887, 0.8732, 0.9853], ["O", 0.514, 0.1153, 0.5351], ["Al", 0.1978, 0.9579, 0.8892], ["O", 0.5056, 0.5018, 0.6234], ["O", 0.6302, 0.1289, 0.735], ["O", 0.6024, 0.3668, 0.7802], ["O", 0.2591, 0.983, 0.5161], ["Al", 0.9124, 0.2964, 0.7739], ["O", 0.8784, 0.8811, 0.4465], ["O", 0.1983, 0.5942, 0.753], ["O", 0.0655, 0.8671, 0.8698], ["O", 0.9035, 0.2031, 0.6029], ["Ga", 0.5827, 0.2581, 0.9009], ["O", 0.9754, 0.6697, 0.7671], ["Ga", 0.9586, 0.9185, 0.8236], ["O", 0.2606, 0.3189, 0.9011], ["O", 0.4927, 0.3018, 0.9488], ["O", 0.0135, 0.0108, 0.6891], ["Al", 0.3573, 0.0731, 0.5438], ["O", 0.5194, 0.5662, 0.4704], ["O", 0.2728, 0.7812, 0.7825], ["Al", 0.9163, 0.1035, 0.6548], ["Al", 0.4954, 0.2594, 0.5583], ["Al", 0.6977, 0.4832, 0.7522], ["Al", 0.2511, 0.7938, 0.6613], ["O", 0.7772, 0.5114, 0.8049], ["Al", 0.9343, 0.5614, 0.8108], ["Al", 0.4805, 0.0185, 0.8595], ["O", 0.4819, 0.0803, 0.6688], ["Ga", 0.1099, 0.2386, 0.9108], ["Ga", 0.6588, 0.0809, 0.5061], ["O", 0.6144, 0.8979, 0.7186], ["O", 0.5546, 0.8239, 0.7966], ["Al", 0.2562, 0.63, 0.521], ["O", 0.438, 0.672, 0.7256], ["O", 0.3891, 0.6566, 0.5543], ["O", 0.3325, 0.2405, 0.5559], ["O", 0.9831, 0.2944, 0.8804], ["O", 0.5764, 0.7441, 0.9564], ["O", 0.9983, 0.6923, 0.6298], ["Al", 0.3347, 0.107, 0.6937], ["O", 0.1198, 0.1064, 0.5793], ["O", 0.6223, 0.9273, 0.6371], ["Al", 0.6175, 0.519, 0.663], ["O", 0.7492, 0.5593, 0.9495], ["O", 0.2146, 0.9753, 0.9436], ["O", 0.5908, 0.9707, 0.4721], ["O", 0.9945, 0.8846, 0.547], ["Ga", 0.8645, 0.1934, 0.866], ["O", 0.8204, 0.3783, 0.7334], ["O", 0.4071, 0.7826, 0.6389], ["O", 0.4195, 0.5277, 0.9056], ["O", 0.5342, 0.3979, 0.5385], ["Ga", 0.053, 0.2656, 0.5854], ["Al", 0.5554, 0.2819, 0.7351], ["Al", 0.1294, 0.2954, 0.6721], ["O", 0.6995, 0.6484, 0.7438], ["Al", 0.0931, 0.4816, 0.7402], ["O", 0.1255, 0.7873, 0.7], ["O", 0.7549, 0.0471, 0.557], ["O", 0.2895, 0.2826, 0.8088], ["Al", 0.4862, 0.5452, 0.5234], ["O", 0.1077, 0.3927, 0.6263], ["O", 0.3617, 0.012, 0.5957], ["O", 0.3906, 0.8668, 0.443]]}, "structure_after_r2scan": {"lattice_angstrom": [[10.88, 0.0, 0.0], [0.0, 10.88, 0.0], [0.0, 0.0, 31.516]], "sites_fractional": [["Si", 0.973, 0.9883, 0.4358], ["Si", 0.278, 0.2717, 0.4305], ["Si", 0.981, 0.4695, 0.4329], ["Si", 0.2772, 0.7747, 0.4334], ["Si", 0.5006, 0.9621, 0.4302], ["Si", 0.7675, 0.2681, 0.4364], ["Si", 0.4778, 0.4904, 0.4296], ["Si", 0.7786, 0.7634, 0.4416], ["Si", 0.1258, 0.3698, 0.3883], ["Si", 0.3863, 0.1194, 0.3915], ["Si", 0.1253, 0.8815, 0.3932], ["Si", 0.3689, 0.6281, 0.3866], ["Si", 0.6288, 0.3786, 0.391], ["Si", 0.8691, 0.1254, 0.3901], ["Si", 0.6366, 0.8547, 0.3882], ["Si", 0.878, 0.6229, 0.3927], ["Si", 0.998, 0.2463, 0.3461], ["Si", 0.2513, 0.002, 0.3477], ["Si", 0.0025, 0.7513, 0.3486], ["Si", 0.2457, 0.4996, 0.3453], ["Si", 0.504, 0.2506, 0.3473], ["Si", 0.7482, 0.997, 0.3466], ["Si", 0.5007, 0.7461, 0.3448], ["Si", 0.7516, 0.5032, 0.3471], ["Si", 0.125, 0.125, 0.3021], ["Si", 0.375, 0.375, 0.3021], ["Si", 0.125, 0.625, 0.3021], ["Si", 0.375, 0.875, 0.3021], ["Si", 0.625, 0.125, 0.3021], ["Si", 0.875, 0.375, 0.3021], ["Si", 0.625, 0.625, 0.3021], ["Si", 0.875, 0.875, 0.3021], ["Si", 0.0, 0.0, 0.2589], ["Si", 0.25, 0.25, 0.2589], ["Si", 0.0, 0.5, 0.2589], ["Si", 0.25, 0.75, 0.2589], ["Si", 0.5, 0.0, 0.2589], ["Si", 0.75, 0.25, 0.2589], ["Si", 0.5, 0.5, 0.2589], ["Si", 0.75, 0.75, 0.2589], ["Si", 0.125, 0.375, 0.2158], ["Si", 0.375, 0.125, 0.2158], ["Si", 0.125, 0.875, 0.2158], ["Si", 0.375, 0.625, 0.2158], ["Si", 0.625, 0.375, 0.2158], ["Si", 0.875, 0.125, 0.2158], ["Si", 0.625, 0.875, 0.2158], ["Si", 0.875, 0.625, 0.2158], ["Si", 0.0, 0.25, 0.1726], ["Si", 0.25, 0.0, 0.1726], ["Si", 0.0, 0.75, 0.1726], ["Si", 0.25, 0.5, 0.1726], ["Si", 0.5, 0.25, 0.1726], ["Si", 0.75, 0.0, 0.1726], ["Si", 0.5, 0.75, 0.1726], ["Si", 0.75, 0.5, 0.1726], ["Si", 0.125, 0.125, 0.1294], ["Si", 0.375, 0.375, 0.1294], ["Si", 0.125, 0.625, 0.1294], ["Si", 0.375, 0.875, 0.1294], ["Si", 0.625, 0.125, 0.1294], ["Si", 0.875, 0.375, 0.1294], ["Si", 0.625, 0.625, 0.1294], ["Si", 0.875, 0.875, 0.1294], ["Si", 0.9997, 0.9994, 0.0836], ["Si", 0.2492, 0.2469, 0.0854], ["Si", 0.9902, 0.5074, 0.0893], ["Si", 0.2505, 0.7529, 0.0861], ["Si", 0.4929, 0.0059, 0.0845], ["Si", 0.7472, 0.2531, 0.0853], ["Si", 0.5029, 0.5008, 0.0852], ["Si", 0.7498, 0.7522, 0.0846], ["Si", 0.1127, 0.3776, 0.051], ["Si", 0.3619, 0.1228, 0.0354], ["Si", 0.1245, 0.8695, 0.0392], ["Si", 0.3834, 0.6332, 0.0438], ["Si", 0.6287, 0.3821, 0.0387], ["Si", 0.8709, 0.1279, 0.0416], ["Si", 0.6248, 0.883, 0.0433], ["Si", 0.8754, 0.6253, 0.0406], ["Si", 0.9825, 0.2755, 0.0034], ["Si", 0.2657, 0.958, 0.9908], ["Si", 0.0306, 0.7135, 0.9972], ["Si", 0.2308, 0.5137, 0.0134], ["Si", 0.5161, 0.2362, 0.9992], ["Si", 0.723, 0.0277, 0.9985], ["Si", 0.4941, 0.7732, 0.9984], ["Si", 0.7806, 0.4841, 0.9936], ["Al", 0.5591, 0.7478, 0.7316], ["Al", 0.6816, 0.3732, 0.8269], ["O", 0.7366, 0.1171, 0.657], ["Al", 0.2846, 0.21, 0.8601], ["O", 0.9912, 0.424, 0.788], ["O", 0.077, 0.3631, 0.5418], ["Ga", 0.3799, 0.6296, 0.6141], ["O", 0.5772, 0.4314, 0.7111], ["Al", 0.7566, 0.6611, 0.5419], ["Al", 0.0736, 0.5543, 0.6452], ["Al", 0.1107, 0.7458, 0.7568], ["O", 0.3327, 0.9116, 0.861], ["O", 0.2803, 0.9521, 0.6727], ["O", 0.9542, 0.6219, 0.8606], ["O", 0.1665, 0.1014, 0.8741], ["O", 0.8728, 0.5552, 0.55], ["O", 0.7609, 0.7791, 0.5842], ["O", 0.2227, 0.2401, 0.4767], ["Al", 0.7404, 0.9567, 0.9005], ["Ga", 0.8248, 0.7432, 0.7482], ["Ga", 0.6326, 0.0219, 0.7751], ["O", 0.1288, 0.8698, 0.6228], ["Ga", 0.0495, 0.7607, 0.5832], ["Al", 0.6758, 0.6731, 0.9219], ["O", 0.1137, 0.6318, 0.5521], ["O", 0.7149, 0.2156, 0.4812], ["Ga", 0.6235, 0.4427, 0.5904], ["Al", 0.3481, 0.3955, 0.9334], ["O", 0.6133, 0.6884, 0.6718], ["Ga", 0.7124, 0.7984, 0.6451], ["Al", 0.4818, 0.5355, 0.8612], ["Al", 0.198, 0.0288, 0.6238], ["O", 0.1529, 0.3432, 0.7258], ["Al", 0.8363, 0.9201, 0.5752], ["Al", 0.4352, 0.9402, 0.6383], ["O", 0.8571, 0.0063, 0.8616], ["O", 0.9934, 0.4999, 0.6918], ["O", 0.876, 0.3684, 0.4472], ["Al", 0.6124, 0.0407, 0.6863], ["O", 0.3798, 0.2406, 0.7268], ["O", 0.794, 0.2615, 0.8194], ["Ga", 0.378, 0.8684, 0.803], ["Al", 0.2317, 0.3343, 0.521], ["O", 0.8829, 0.3754, 0.9835], ["Ga", 0.8527, 0.3909, 0.68], ["Al", 0.337, 0.6259, 0.7705], ["Al", 0.2465, 0.2446, 0.7595], ["O", 0.4583, 0.0187, 0.801], ["O", 0.9517, 0.2476, 0.6785], ["O", 0.2228, 0.6228, 0.6425], ["O", 0.4358, 0.1542, 0.8761], ["O", 0.0391, 0.5245, 0.4758], ["O", 0.9706, 0.1564, 0.7677], ["O", 0.6963, 0.1436, 0.8954], ["Al", 0.0101, 0.5135, 0.5294], ["O", 0.2038, 0.1683, 0.6575], ["O", 0.7698, 0.9718, 0.9543], ["O", 0.5837, 0.3876, 0.8695], ["Al", 0.0511, 0.0395, 0.7442], ["O", 0.4099, 0.5584, 0.813], ["O", 0.6012, 0.9191, 0.8712], ["O", 0.9864, 0.7471, 0.9502], ["O", 0.7314, 0.4577, 0.6433], ["O", 0.6228, 0.5832, 0.556], ["O", 0.6046, 0.6469, 0.8703], ["Ga", 0.6476, 0.7802, 0.8353], ["Al", 0.9834, 0.8475, 0.6668], ["O", 0.2065, 0.0927, 0.7409], ["Ga", 0.0835, 0.0077, 0.5275], ["O", 0.2964, 0.4778, 0.5143], ["O", 0.065, 0.2052, 0.9684], ["O", 0.801, 0.806, 0.805], ["O", 0.2336, 0.7186, 0.4777], ["O", 0.7859, 0.7861, 0.8983], ["Al", 0.9505, 0.7393, 0.8973], ["O", 0.6136, 0.2627, 0.595], ["O", 0.1376, 0.6095, 0.9894], ["O", 0.002, 0.0561, 0.4806], ["O", 0.7491, 0.7223, 0.4899], ["O", 0.2937, 0.4153, 0.9828], ["O", 0.0314, 0.8984, 0.7749], ["Al", 0.7321, 0.1572, 0.6019], ["O", 0.6169, 0.1309, 0.9855], ["O", 0.3853, 0.3746, 0.4385], ["O", 0.8879, 0.9473, 0.6274], ["O", 0.8401, 0.799, 0.6921], ["O", 0.3861, 0.8697, 0.9845], ["O", 0.4982, 0.113, 0.5353], ["Al", 0.1872, 0.9452, 0.8887], ["O", 0.4906, 0.5045, 0.6269], ["O", 0.6168, 0.1491, 0.7306], ["O", 0.5875, 0.362, 0.7827], ["O", 0.2415, 0.9792, 0.5174], ["Al", 0.896, 0.2916, 0.7763], ["O", 0.8751, 0.8779, 0.4458], ["O", 0.1844, 0.587, 0.7532], ["O", 0.0516, 0.8557, 0.8709], ["O", 0.8872, 0.203, 0.6032], ["Ga", 0.5653, 0.2442, 0.9016], ["O", 0.9644, 0.6558, 0.7673], ["Ga", 0.9402, 0.9003, 0.8257], ["O", 0.245, 0.3061, 0.9032], ["O", 0.4798, 0.2921, 0.9498], ["O", 0.997, 0.0064, 0.6915], ["Al", 0.3405, 0.0691, 0.5452], ["O", 0.5148, 0.5613, 0.4725], ["O", 0.2574, 0.7761, 0.7823], ["Al", 0.8996, 0.0986, 0.6576], ["Al", 0.4791, 0.2535, 0.5615], ["Al", 0.6807, 0.4794, 0.7555], ["Al", 0.2353, 0.79, 0.663], ["O", 0.7615, 0.5044, 0.8079], ["Al", 0.9181, 0.5548, 0.8138], ["Al", 0.47, 0.0069, 0.8578], ["O", 0.4616, 0.0792, 0.6698], ["Ga", 0.0951, 0.2229, 0.9129], ["Ga", 0.6481, 0.0847, 0.5083], ["O", 0.6052, 0.9073, 0.723], ["O", 0.528, 0.7832, 0.7923], ["Al", 0.2501, 0.6292, 0.5215], ["O", 0.4206, 0.6702, 0.7257], ["O", 0.3816, 0.6513, 0.5554], ["O", 0.3165, 0.236, 0.5568], ["O", 0.962, 0.2736, 0.8852], ["O", 0.569, 0.7333, 0.9568], ["O", 0.984, 0.6866, 0.6304], ["Al", 0.3182, 0.104, 0.6964], ["O", 0.1041, 0.1039, 0.5809], ["O", 0.6026, 0.9276, 0.6385], ["Al", 0.5953, 0.5304, 0.669], ["O", 0.7415, 0.5485, 0.9492], ["O", 0.2084, 0.9653, 0.9434], ["O", 0.5912, 0.9784, 0.4704], ["O", 0.9768, 0.8804, 0.5488], ["Ga", 0.8446, 0.1756, 0.8672], ["O", 0.8051, 0.3776, 0.7359], ["O", 0.3855, 0.7831, 0.6372], ["O", 0.3987, 0.5175, 0.9059], ["O", 0.5108, 0.396, 0.5444], ["Ga", 0.0369, 0.2648, 0.5871], ["Al", 0.5332, 0.2865, 0.7364], ["Al", 0.1097, 0.2914, 0.6747], ["O", 0.6868, 0.6424, 0.7457], ["Al", 0.0718, 0.48, 0.7429], ["O", 0.109, 0.7814, 0.7009], ["O", 0.741, 0.0453, 0.5583], ["O", 0.27, 0.2702, 0.8111], ["Al", 0.4797, 0.5423, 0.5256], ["O", 0.0918, 0.3888, 0.6282], ["O", 0.3445, 0.0109, 0.597], ["O", 0.388, 0.8716, 0.4433]]}, "definitions": "The barrier for holes is the channel's valence edge less the insulator's, and that for electrons is the insulator's conduction edge less the channel's. By our own rule, the glass's valence edge passes over one filled level for every 20 anions, which in oxides usually puts it 0.2 to 0.7 eV under the highest, and with nitrogen can put it further. Its conduction edge passes over up to as many empty levels that are spread over fewer than ten atoms.", "run_times": ["r²SCAN and HSE06 on the channel's crystal in our DFT code (8 atoms): 26 s on 16 vCPUs (Intel Xeon).", "melt, quench and vibrations of the glass with PET-MAD, 6 runs (125 atoms): 1,809 to 3,033 s each on 4 vCPUs (AMD EPYC, Intel Xeon).", "r²SCAN relaxation of the glass in our DFT code, 6 runs (125 atoms): 130 to 569 s each on 16 vCPUs (AMD EPYC).", "levels of the glass in our DFT code, once with HSE06 and twice with dielectric-dependent PBE0, 6 runs (125 atoms): 205 to 572 s each on 16 vCPUs (AMD EPYC, Intel Xeon).", "melt and quench of the insulator on the channel with PET-MAD, 10 runs (239 atoms): 629 to 1,143 s each on 16 vCPUs (AMD EPYC, Intel Xeon).", "r²SCAN relaxation of the stack in our DFT code, 10 runs (239 atoms): 97 to 229 s each on 16 vCPUs (Intel Xeon)."]}